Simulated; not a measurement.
{"formula": "NbW2Se2S4", "space_group": "R3m", "property": "magnetic moments under pressure", "method": {"name": "r²SCAN+rVV10, from cells of slightly less and more volume with the shape and atoms relaxed, at 0 K", "program": "dft", "known_error": "In our tests of r²SCAN on three strongly magnetic metals, the net moment's fall with pressure was within 12% of the measured one in two of them, but three times too small in YFe₂, and in 29 crystals whose d ln m/d ln V was 1 or more, another meta-GGA found no magnetic order in half, and typically differed by a factor of two in the rest."}, "notes": ["Its molecules, chains or layers are only weakly bound to one another, so the modulus, and any slope per GPa, is rough.", "The values leave out spin–orbit coupling."], "caution": "The crystal's structure or ground state is in some doubt; see the notes after the results.", "values": {"log_moment_slope_with_log_volume": 0.99, "hydrostatic_bulk_modulus_GPa": 40.2}, "structure": {"cell": {"a": 3.26, "c": 56.889}, "sites": [["Nb", "3a", 0, 0, 0], ["W", "3a", 0, 0, 0.2205], ["W", "3a", 0, 0, 0.7787], ["Se", "3a", 0, 0, 0.3027], ["Se", "3a", 0, 0, 0.3639], ["S", "3a", 0, 0, 0.0851], ["S", "3a", 0, 0, 0.139], ["S", "3a", 0, 0, 0.8602], ["S", "3a", 0, 0, 0.9141]], "relaxed_in": "r²SCAN+rVV10", "starting_structure": "a calculated one from the Alexandria database"}, "ground_state": {"method": "r²SCAN+rVV10", "program": "dft", "energy_above_hull_meV_per_atom": 56, "magnetic_order": "antiferromagnetic"}, "notes_on_the_results": {"notes": ["With 2% less and more volume (steps of 0.02 in ln V), and the shape and atoms relaxed, in the same magnetic order, the pressure changes by +0.91 and −0.70 GPa, which is a bulk modulus of 40.2 GPa. Each 1% of volume changes a by 0.11% and c by 0.78%.", "The integral of the spin density's size, which is 0.08 μB per atom, changes by −2.12% when squeezed and by +1.82% when stretched, so d ln m/d ln V is 0.99.", "The remaining notes are on the crystal's structure and ground state.", "The crystal's relaxation began in space group P3m1 with 9 atoms in the primitive cell, and didn't keep that symmetry.", "DFT often gives a metal weak moments that the real one lacks, so this one's may not be real.", "Against the structure on which the magnetic orders were first compared, the lowest one's relaxation strains the crystal by up to 5.2% and shifts atoms by up to 0.80 Å.", "The ground state's bands, in r²SCAN+rVV10, touch or overlap only slightly, and that functional can close a real gap.", "Spin–orbit coupling takes the ground state's density of states at the Fermi level from 0.06 to 0.34 per eV per atom.", "The moments vanish in a run with spin–orbit coupling, so the magnetic order that is given may exist only without it."]}, "run_times": {"this_property": ["r²SCAN+rVV10 relaxation in a fixed cell, 7 runs (36 atoms, 132 k-points, spin-polarised): from 2.1 min (1 step) to 11 min (5 steps) on 16 vCPUs (Intel Xeon), summing to 46 min."]}}